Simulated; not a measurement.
{"formula": "AgFeF4", "space_group": "Pmna", "property": "magnetic ordering temperature, exchange couplings and magnons", "method": {"name": "r²SCAN+U (U = 2.5 eV on Fe) fit to collinear orders' energies, with a classical Monte Carlo", "program": "The DFT code and UppASD 6.0.2", "known_error": "On oxides and fluorides with a U it was mostly too low, and came within a quarter of the measured ordering temperature for 7 of 9 in our first test but only 1 of 11 in a second, where it gave 0.1 to 2 times the measured one, and it was far too high for a ferromagnetic iodide."}, "notes": ["These values belong to the calculated collinear order, which may well not be the real one, and another order would have others.", "The couplings are from the energies of collinear orders, with the relaxed crystal held. 17 runs were made, in cells of up to 24 atoms. The k-meshes have 27 to 54 points.", "The Curie–Weiss temperature is much rougher than an ordering temperature, and can have the wrong sign where couplings compete.", "A coupling's neighbours are the number of such pairs that an atom of its first site has, on average.", "With the same couplings, quantum spins S would have mean-field and Curie–Weiss temperatures (S + 1)/S times as large as these classical ones.", "With a U the couplings and magnons may still be too strong. Classical spins order too low, which can hide that in the temperature.", "The remaining notes are on the crystal's structure and ground state.", "In our tests on five chlorides and bromides, the gap in r²SCAN with a U was up to 1.5 eV too narrow. We have tested no fluoride, whose gap may be several eV too narrow.", "r²SCAN+U can choose the wrong magnetic order, or give one to a crystal that really has none."], "caution": "Some of these results are doubtful; see the notes after them.", "values": {"neel_temperature_K": 112, "mean_field_temperature_K": 277, "curie_weiss_temperature_K": -289, "model_keeps_the_order": true, "magnon_bandwidth_meV": 28, "fastest_magnon_speed_km_per_s": 12, "mean_spins_with_what_they_induce_μB": {"Fe": 5.0}, "chief_couplings": [{"pair": "Fe–Fe", "distance_Å": 3.73, "neighbours": 4, "spins": "opposed", "J_meV": -18.3}, {"pair": "Fe–Fe", "distance_Å": 5.17, "neighbours": 2, "spins": "parallel", "J_meV": -0.21}, {"pair": "Fe–Fe", "distance_Å": 5.39, "neighbours": 2, "spins": "parallel", "J_meV": -0.29}, {"pair": "Fe–Fe", "distance_Å": 7.47, "neighbours": 4, "spins": "parallel", "J_meV": -0.15}]}, "structure": {"cell": {"a": 5.394, "b": 5.821, "c": 5.167}, "sites": [["Ag", "2a", 0, 0, 0], ["Fe", "2c", 0.5, 0.5, 0], ["F", "4g", 0.25, 0.3941, 0.25], ["F", "4h", 0, 0.2029, 0.6435]], "relaxed_in": "r²SCAN+U (U = 2.5 eV on Fe)", "starting_structure": "a calculated one from the Open Quantum Materials Database"}, "ground_state": {"method": "r²SCAN+U", "program": "dft", "energy_above_hull_meV_per_atom": 28, "magnetic_order": "antiferromagnetic"}, "notes_on_the_results": {"notes": ["They are fitted to E = −Σ J e·e over pairs of unit vectors, so a positive J favours parallel spins. There are 6 couplings, out to 7.5 Å, which take in those of longer bonds. Of the couplings, 2 are too small to tell from none, and taken as none. The fit misses the energies by 0.22 meV per spin, where those energies span 73 meV per spin.", "All of one atom's couplings add up to: Fe +71.5 meV. In such a sum each counts as positive where it favours this order. In the model, parallel spins lie 73 meV per spin above this order, with the structure held.", "In the model this order is stable against every small turn, so no spiral, canting or other order lies lower.", "In one direction its order has next to no stiffness, since its layers or chains are hardly coupled or since couplings cancel, and a lone layer or chain of such spins never quite orders. So the Monte Carlo's figure is only an estimate: the temperature at which the order spreads across the finite sample that was simulated, or across one of its layers. Whether and where the real crystal orders would depend on its anisotropy and on quantum fluctuations, which are left out.", "The magnons are from linear spin-wave theory without anisotropy. The long waves' speed in the slowest direction couldn't be settled."]}, "run_times": {"this_property": ["r²SCAN+U single point, 16 runs (spin-polarised): from 9 s (12 atoms, 54 k-points) to 58 s (24 atoms, 36 k-points) on 4 vCPUs (AMD EPYC), summing to 7.4 min.", "r²SCAN+U single point (24 atoms, 36 k-points, spin-polarised): 10 s on 16 vCPUs (AMD EPYC).", "UppASD, classical Heisenberg Monte Carlo temperature scan with the model's ground state and spin waves (2 spins and 12 couplings per cell, supercells of some thousands of spins): 38 s on 16 vCPUs (Intel Xeon).", "Together these used 42 vCPU-minutes."]}}